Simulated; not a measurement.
{"formula": "CuInZrSe3", "space_group": "Cmcm", "property": "point defect", "of": {"defect": "In vacancy"}, "method": {"name": "HSE06 supercell at one k-point, with the atoms held where r²SCAN left them after a search in PBEsol, and corrected for its size", "program": "VASP 6.6.1, with our DFT code for the band gap and the permittivities, and pydefect 0.10.1 for the correction"}, "notes": ["Charges from +1 to −1 were calculated, in a supercell of 60 atoms whose images lie 10.1 Å apart. There, at one mean-value k-point, away from Γ, VASP relaxed five defect structures with PBEsol, and then, with r²SCAN, the best at each charge that the defect held. A relaxation stops, often at its first step in the second functional, once it is predicted to gain under 4 meV more in the first or 8 meV in the second, and that gain is counted. One that runs out of steps may have up to 50 meV left. The size correction (after Kumagai and Oba) uses a static permittivity of 40 to 75 by axis, from our DFT code's perturbation theory with r²SCAN. That functional gives this crystal a direct gap of only 0.44 eV, so the permittivity is a rough one, from a coarse k-mesh that avoids the points of high symmetry.", "A shallow level's depth isn't the hybrid's own, since the model takes its mass and permittivity from the study in r²SCAN.", "The remaining notes are on the crystal's structure and ground state.", "r²SCAN puts Cu's and Ag's filled d levels too high, so such a compound's gap is typically 0.6 to 1.1 eV too narrow, and can close."], "caution": "Some of these results are doubtful; see the notes after them.", "structure": {"cell": {"a": 3.845, "b": 14.425, "c": 10.137}, "sites": [["Cu", "4c", 0, 0.4647, 0.25], ["In", "4c", 0, 0.749, 0.25], ["Zr", "4a", 0, 0, 0], ["Se", "4c", 0, 0.0691, 0.25], ["Se", "8f", 0, 0.3716, 0.0532]], "relaxed_in": "r²SCAN", "starting_structure": "a calculated one from the Alexandria database"}, "values": {"host_band_gap_eV": 0.79, "stable_charges": [0, -1], "transition_levels": [{"charges": "0/-1", "above_valence_band_eV": 0.0, "below_conduction_band_eV": 0.79, "kind": "shallow acceptor"}]}, "ground_state": {"method": "r²SCAN", "program": "our DFT code", "energy_above_hull_meV_per_atom": 51, "magnetic_order": "none"}, "notes_on_the_results": {"notes": ["VASP then ran HSE06 on two of the defect's structures and on the perfect cell, with the atoms held. Those are the states that were stable in r²SCAN or might become so, and the hybrid hasn't tested any other charge. The valence-band top is the perfect cell's highest level, moved by r²SCAN's step from its k-point to the true top, and the gap of 0.8 eV is HSE06's by our DFT code.", "As the Fermi level rises through the gap, the defect's charge goes from 0 to −1. (0/−1) is shallow: no deeper state of its hole was found, and a hydrogen-like model with a calculated band mass of 0.28 free-electron masses binds it by under 0.01 eV. No positive state was found to be stable in the gap.", "Counting from the valence-band top, the study from r²SCAN's energies, in the same gap, has (0/−1) shallow, under 0.01 eV from the valence-band top by a hydrogen-like model.", "At a charge of −1, its 8 nearest Se (at first 3.23 to 3.53 Å away) move by under 0.05 Å on average, its 2 nearest Cu (at first 3.66 Å away) move by under 0.05 Å on average, and its 2 nearest In (at first 3.84 Å away) move about 0.2 Å inwards.", "In HSE06 some of the charge is in a band at a charge of 0, so that state is left out.", "These further numbers aren't settled. A state at a charge of 0 isn't counted, since some of the charge is in a band. If it is counted, then by HSE06's own states, at 0 and −1, (0/−1) lies 0.09 eV inside the valence band. The energy of so spread a hole depends on the cell. At its one k-point, the perfect crystal's highest filled level lies 0.22 eV below the valence-band top, and the hole gains up to 0.09 eV by exchange with itself."], "on_the_method": {"known_error": "This sort of defect wasn't checked systematically, but donors' levels deeper than 0.1 eV were 0.3 eV from measured ones on average, and anion vacancies' 0.5 eV."}}, "run_times": {"this_property": ["Our DFT code, r²SCAN single point, 2 runs (12 atoms): 12 s (48 k-points) and 21 s (144 k-points) on 4 vCPUs (AMD EPYC).", "Our DFT code, HSE06 single point with band energies (12 atoms, 81 k-points, bands at 4 k-points): 4.2 min on 16 vCPUs (AMD EPYC).", "Our DFT code, HSE06 single point (12 atoms, 81 k-points): 1.8 min on 16 vCPUs (AMD EPYC).", "Our DFT code, r²SCAN single point with band energies (12 atoms, 80 k-points, bands at 4 k-points): 17 s on 4 vCPUs (AMD EPYC).", "Our DFT code, r²SCAN DFPT permittivity and Born charges with their ground state (12 atoms, 48 k-points): 4.4 min on 16 vCPUs (AMD EPYC).", "Our DFT code, r²SCAN DFPT Γ-point phonons with their ground state (12 atoms, 48 k-points): 22 min on 16 vCPUs (AMD EPYC).", "pydefect, finite-size charge corrections, 5 runs: 2 to 3 s each on 4 vCPUs (AMD EPYC), summing to 11 s.", "Its runs, timed or not, include those on the perfect crystal, and the semilocal search for the defect's structures."]}}